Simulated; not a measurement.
{"formula": "Ag2MgTiSe4", "space_group": "I-4", "property": "band gap under pressure", "method": {"name": "r²SCAN+rVV10, from cells of slightly less and more volume with the shape and atoms relaxed, at 0 K", "program": "dft", "known_error": "In our tests of r²SCAN on nine mostly stiff crystals without moments, the gap's dE/d ln V was on average 1.0 eV from the measured one and its dE/dP 7 meV per GPa, though a soft crystal's error per GPa can be many times that."}, "notes": ["The remaining notes are on the crystal's structure and ground state.", "r²SCAN+rVV10 puts Cu's and Ag's filled d levels too high, so such a compound's gap is typically 0.6 to 1.1 eV too narrow, and can close."], "caution": "Some of these results are doubtful; see the notes after them.", "structure": {"cell": {"a": 5.984, "c": 11.459}, "sites": [["Ag", "2a", 0, 0, 0], ["Ag", "2c", 0, 0.5, 0.25], ["Mg", "2b", 0, 0, 0.5], ["Ti", "2d", 0, 0.5, 0.75], ["Se", "8g", 0.2267, 0.2622, 0.6303]], "relaxed_in": "r²SCAN+rVV10", "starting_structure": "a calculated one from the Alexandria database"}, "values": {"gap_slope_with_pressure_meV_per_GPa": 1.0, "gap_slope_with_log_volume_eV": -0.06, "least_direct_gap_slope_with_log_volume_eV": -0.58, "hydrostatic_bulk_modulus_GPa": 54.8}, "ground_state": {"method": "r²SCAN+rVV10", "program": "dft", "energy_above_hull_meV_per_atom": 90, "band_gap_eV": 1.34, "magnetic_order": "none"}, "notes_on_the_results": {"notes": ["With 2% less and more volume (steps of 0.02 in ln V), and the shape and atoms relaxed, the pressure changes by +1.15 and −1.04 GPa, which is a bulk modulus of 54.8 GPa. Each 1% of volume changes a by 0.29% and c by 0.41%.", "The r²SCAN+rVV10 gap changes by +2 meV when squeezed and by −1 meV when stretched, so dE/d ln V is −0.06 eV and dE/dP is 1.0 meV per GPa.", "The least direct gap changes by +12 meV when squeezed and by −11 meV when stretched, so its dE/d ln V is −0.58 eV and its dE/dP is 10.6 meV per GPa.", "A slope of under 1 eV in the volume is within the method's error, so even its sign is unsure."]}, "run_times": {"this_property": ["r²SCAN+rVV10 relaxation in a fixed cell, 5 runs (8 atoms, 200 k-points): from 11 s to 15 s (both of those: 3 steps) on 16 vCPUs (AMD EPYC), summing to 61 s.", "r²SCAN+rVV10 single point with band energies, 3 runs (8 atoms, 4×4×4 k-mesh, bands at 46 k-points): 25 to 27 s each on 4 vCPUs (AMD EPYC), summing to 78 s.", "Together these used 21 vCPU-minutes."]}}